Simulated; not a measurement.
{"formula": "Co0.254Rh0.746", "space_group": "Fm-3m", "property": "random alloy", "of": {"alloy": "Co1-xRhx", "x": 0.746}, "method": {"name": "r²SCAN on a special quasirandom cell of 63 atoms, at 0 K and without the entropy of mixing", "program": "The DFT code, and icet 4.0 for the arrangement", "known_error": "In our tests on eight alloys of two metals, the mixing energy missed the measured or fitted one by 17 meV per atom on average, and by 48 in Cu–Au; but only one of those (Fe–V) had Cr, Fe or Co, and in other tests the formation energies of several compounds of these metals were 100 to 200 meV per atom off."}, "notes": ["The cell's spins were started in the ferromagnetic order that was found for Co. No other start was tried, so a lower state may exist, and a real alloy's spins may be disordered. The mixing energy is taken from each end member's own lowest state, which for Rh has no moments.", "In our tests on metals, r²SCAN made strong magnets' moments 14% too large on average, and gave moments to many that have no magnetic order, which can also shift a mixing energy.", "Spin–orbit coupling is left out, though it is strong on Rh, and can change or remove the moments, and with them the order and any gap.", "The distances are means over each shared site's 12 nearest atoms.", "The formation energy is relative to fcc Rh and ferromagnetic fcc Co (lower in r²SCAN than its usual form).", "r²SCAN puts the magnetic metals Cr, Fe and Co too low in energy beside many of their compounds, so one that has been made can seem unstable, most of all where that element is among its competing phases. In our tests, the formation energies of CoSb, Co₂P, Zr₂Co, HfCo₂, FeGe, FeSi and Cr₃Si lay about 0.1 to 0.2 eV per atom above measured ones, but those of Pt's alloys with Cr or Fe (CrPt₃, FePt, FePt₃ and Fe₃Pt) lay about as far below."], "structure": {"cell": {"a": 3.752}, "sites": [[{"Co": 0.254, "Rh": 0.746}, "4a", 0, 0, 0]], "relaxed_in": "r²SCAN", "starting_structure": "one between the relaxed Co and Rh, both begun in the structure of Co, which is a measured one from the Crystallography Open Database"}, "values": {"mixing_energy_meV_per_atom": 41.1, "interaction_parameter_eV_per_shared_site": 0.217, "formation_energy_eV_per_atom": 0.041, "net_spin_moment_μB_per_atom": 0.81, "mean_sizes_of_spin_moments_in_atomic_spheres_μB": {"Rh": 0.38, "Co": 2.21}, "density_g_per_cm3": 11.54, "volume_Å3_per_atom": 13.2, "volume_above_vegards_law_percent": 2.0, "mean_nearest_neighbour_distances_Å": {"Co–Co": 2.6, "Co–Rh": 2.64, "Rh–Rh": 2.67}}, "ground_state": {"method": "r²SCAN", "program": "dft", "energy_above_hull_meV_per_atom": 55}, "notes_on_the_results": {"notes": ["Among measured and predicted phases the hull is of Rh in its lowest form and Co7Rh6 (R-3m), and lies 14 meV per atom below the end members in this structure, from which the mixing energy is taken.", "The mixing energy takes the end members on the cell's own k-points, and would be 41.4 meV per atom with them on their usual meshes. In our tests on small cells of metals, the k-points left errors of up to 4 meV per atom in the mixing energy.", "The structure is the supercell's average, in Co's symmetry, and the atoms lie up to 0.09 Å from its sites. A learned potential took the relaxation's first steps, and DFT finished it."]}, "run_times": {"this_property": ["r²SCAN single point, 18 runs: from 1 s (1 atom, 16×16×16 k-mesh, light settings) to 95 s (1 atom, 9,072 k-points, spin-polarised) on 4 vCPUs, summing to 3.5 min.", "r²SCAN single point (63 atoms, 144 k-points, spin-polarised): 3.9 h on 32 vCPUs (AMD EPYC).", "r²SCAN relaxation, 7 runs: from 7 s (1 atom, 19×19×19 k-mesh, 4 steps) to 49 s (2 atoms, 4,000 k-points, spin-polarised, 8 steps) on 4 vCPUs, summing to 2.7 min.", "r²SCAN relaxation, 3 runs (spin-polarised, 5 steps): from 19 s (2 atoms, 10,976 k-points) to 5.9 h (63 atoms, 60 k-points) on 16 vCPUs (AMD EPYC), summing to 5.9 h.", "r²SCAN single point with band energies, 2 runs (1 atom): 3 s (15×15×15 k-mesh, bands at 413 k-points) and 11 s (27×27×27 k-mesh, bands at 515 k-points, spin-polarised) on 4 vCPUs.", "The learned potential PET-MAD, first guess at the structure, which DFT may not use (1 atom): 6 s on 4 vCPUs (AMD EPYC).", "The learned potential PET-OMat, relaxations of the shaken end members, with the choice of their supercell (63 atoms): 27 s on 4 vCPUs (AMD EPYC).", "icet and the learned potential PET-OMat, search for a special quasirandom structure, and its relaxation to start DFT from (63 atoms): 44 s on 4 vCPUs (AMD EPYC).", "Together these used 221 vCPU-hours.", "Its runs, timed or not, include those on its pure end members."]}}